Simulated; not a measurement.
{"formula": "Cr5Rh6Ge", "space_group": "Immm", "property": "relaxed structure and formation energy", "method": {"name": "r²SCAN", "program": "dft", "known_error": "On magnetic metals in our tests, it missed measured formation enthalpies by 0.08 eV per atom and volumes by 2% on average. Its competing phases and elements may have used any of our builds. Put on one zero, their energies agreed within 0.13 meV per atom in nine of ten, but about one magnetic run in fifty ended in another state."}, "notes": ["A learned potential took the relaxation's first steps, and DFT finished it. No distortion of lower symmetry was looked for, except any that an order of spins or orbitals brings, so the crystal may be unstable against one.", "In our tests the cohesive energies of 22 transition metals missed by 0.4 eV per atom on average, and a compound carries its elements' errors in proportion.", "The states at the Fermi level are averaged over about 0.1 eV.", "A label such as Cr1 counts that element's sites, in the structure's order.", "The formation energy is relative to antiferromagnetic bcc Cr, fcc Rh and diamond Ge.", "Our list of phases has no other structure of this formula, so none was compared.", "r²SCAN puts the magnetic metals Cr, Fe and Co too low in energy beside many of their compounds, so one that has been made can seem unstable, most of all where that element is among its competing phases. In our tests, the formation energies of CoSb, Co₂P, Zr₂Co, HfCo₂, FeGe, FeSi and Cr₃Si lay about 0.1 to 0.2 eV per atom above measured ones, but those of Pt's alloys with Cr or Fe (CrPt₃, FePt, FePt₃ and Fe₃Pt) lay about as far below.", "r²SCAN can give a metal moments that are too large, or that the real one lacks, and can choose the wrong order.", "r²SCAN's large moments on Cr made several metals' volumes over 5% too large in our tests."], "structure": {"cell": {"a": 3.961, "b": 6.999, "c": 11.794}, "sites": [["Cr", "2a", 0, 0, 0], ["Cr", "4i", 0, 0, 0.3156], ["Cr", "4j", 0.5, 0, 0.1534], ["Rh", "4h", 0, 0.2223, 0.5], ["Rh", "8l", 0, 0.2641, 0.1667], ["Ge", "2d", 0.5, 0, 0.5]], "relaxed_in": "r²SCAN", "before_relaxation": {"source": "a calculated one from the Alexandria database", "space_group": "Immm", "cell": {"a": 3.887, "b": 7.18, "c": 11.673}, "sites": [["Cr", "2a", 0, 0, 0], ["Cr", "4i", 0, 0, 0.3131], ["Cr", "4j", 0.5, 0, 0.1541], ["Rh", "4h", 0, 0.2276, 0.5], ["Rh", "8l", 0, 0.2589, 0.1682], ["Ge", "2d", 0.5, 0, 0.5]]}}, "values": {"formation_energy_eV_per_atom": -0.254, "energy_above_hull_meV_per_atom": 0, "cohesive_energy_eV_per_atom": 4.75, "band_gap_eV": 0.0, "states_at_fermi_level_per_eV_per_atom": 0.74, "unenhanced_sommerfeld_coefficient_mJ_per_K2_per_mol_of_atoms": 1.75, "density_g_per_cm3": 9.65, "volume_Å3_per_atom": 13.62, "magnetic_order": "antiferromagnetic", "kind_of_order_is_decided_in_this_method": true, "net_moment_μB_per_formula_unit": 0.0, "dimensions_of_bonding": 3, "is_polar": false, "nearest_neighbours_Å": {"Rh–Ge": 2.52, "Cr–Rh": 2.55, "Cr–Cr": 2.68}, "neighbours": {"Cr1": "4 Cr at 2.68 Å and 8 Rh (4 at 2.70 and 4 at 2.77 Å) [cuboctahedron]", "Cr2": "8 Rh (2 at 2.55, 4 at 2.59 and 2 at 2.67 Å), 2 Cr at 2.75 Å and 2 Ge at 2.94 Å [cuboctahedron]", "Cr3": "8 Rh (2 at 2.66, 2 at 2.69 and 4 at 2.71 Å) and 4 Cr (2 at 2.68 and 2 at 2.75 Å) [cuboctahedron]", "Rh1": "2 Ge at 2.52 Å, 6 Cr (2 at 2.66, 2 at 2.67 and 2 at 2.77 Å) and 5 Rh (4 at 2.79 and 1 at 3.11 Å)", "Rh2": "7 Cr at 2.55 to 2.71 Å, 1 Ge at 2.57 Å and 4 Rh (2 at 2.79 and 2 at 2.80 Å) [cuboctahedron]", "Ge": "8 Rh (4 at 2.52 and 4 at 2.57 Å) and 4 Cr at 2.94 Å [distorted cuboctahedron]"}, "shortest_distances_of_other_pairs_Å": {"Ge–Ge": 3.96}, "lowest_mixture_of_other_formulas": [{"formula": "CrRh", "space_group": "Pmma", "share_of_atoms": 0.667, "formation_energy_eV_per_atom": -0.159, "structure_is_by_analogy": true}, {"formula": "Rh2CrGe", "space_group": "I4/mmm", "share_of_atoms": 0.333, "formation_energy_eV_per_atom": -0.443, "structure_is_by_analogy": true}], "energy_above_that_mixture_meV_per_atom": 0}, "notes_on_the_results": {"notes": ["The hull is built from a list of measured and predicted phases of these elements, in the same method. Most of those were relaxed by a learned potential and then loosely by DFT, which in a few left the potential's cell as it was. Where a further search of such a phase's structure and magnetic order ended lower and lowers the hull, that result counts."]}, "run_times": {"relaxation_and_ground_state": ["The learned potential PET-OMat, first guess at the structure, which DFT may not use (12 atoms): 8 s on 4 vCPUs (Intel Xeon).", "r²SCAN single point, 13 runs: from 12 s (12 atoms, 243 k-points, light settings) to 51 s (12 atoms, 243 k-points, spin-polarised, light settings) on 4 vCPUs, summing to 6.9 min.", "r²SCAN single point, 30 runs (spin-polarised): from 6 s (12 atoms, 300 k-points, light settings) to 71 s (24 atoms, 216 k-points, light settings) on 16 vCPUs, summing to 12 min.", "r²SCAN relaxation, 12 runs (spin-polarised): from 16 s (12 atoms, 240 k-points, 4 steps) to 90 s (24 atoms, 135 k-points, 10 steps) on 16 vCPUs, summing to 9.8 min.", "r²SCAN single point with band energies (24 atoms, 270 k-points, bands at 147 k-points, spin-polarised): 2.6 min on 16 vCPUs (Intel Xeon).", "Together these used 7.1 vCPU-hours."]}}